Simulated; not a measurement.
{"formula": "Ti4VB6", "space_group": "Cmmm", "property": "relaxed structure and formation energy", "method": {"name": "r²SCAN", "program": "dft", "known_error": "On alloys and other crystals with few anions or none in our tests, it missed measured formation enthalpies by 0.05 eV per atom and volumes by 1.5% on average. Its competing phases and elements may have used any of our builds. Put on one zero, their energies agreed within 0.13 meV per atom in nine of ten, but about one magnetic run in fifty ended in another state."}, "notes": ["A learned potential took the relaxation's first steps, and DFT finished it. No distortion of lower symmetry was looked for, except any that an order of spins or orbitals brings, so the crystal may be unstable against one.", "The hull is built from a list of measured and predicted phases of these elements, in the same method. Most of those were relaxed by a learned potential and then loosely by DFT, which in a few left the potential's cell as it was.", "In our tests the cohesive energies of 22 transition metals missed by 0.4 eV per atom on average, and a compound carries its elements' errors in proportion.", "The states at the Fermi level are averaged over about 0.1 eV.", "A label such as Ti1 counts that element's sites, in the structure's order.", "The formation energy is relative to ω-Ti (lower in r²SCAN than its usual form), bcc V and α-rhombohedral B.", "Our list of phases has no other structure of this formula, so none was compared."], "values": {"formation_energy_eV_per_atom": -0.884, "energy_above_hull_meV_per_atom": 78, "cohesive_energy_eV_per_atom": 6.39, "band_gap_eV": 0.0, "states_at_fermi_level_per_eV_per_atom": 0.49, "unenhanced_sommerfeld_coefficient_mJ_per_K2_per_mol_of_atoms": 1.15, "density_g_per_cm3": 4.75, "volume_Å3_per_atom": 9.76, "magnetic_order": "none", "dimensions_of_bonding": 3, "is_polar": false, "nearest_neighbours_Å": {"B–B": 1.72, "Ti–B": 2.3, "V–B": 2.37}, "neighbours": {"Ti1": "7 B (2 at 2.30, 4 at 2.32 and 1 at 2.54 Å), 8 Ti (4 at 2.84, 2 at 3.02 and 2 at 3.22 Å) and 2 V at 2.92 Å", "Ti2": "7 B (4 at 2.33, 2 at 2.36 and 1 at 2.51 Å) and 10 Ti at 2.84 to 3.22 Å", "V": "12 B (8 at 2.37 and 4 at 2.39 Å), 4 Ti at 2.92 Å and 4 V (2 at 3.02 and 2 at 3.22 Å)", "B1": "2 B at 1.79 Å (115° apart) and 7 Ti (4 at 2.33, 2 at 2.36 and 1 at 2.54 Å)", "B2": "2 B at 1.76 Å (118° apart), 5 Ti (4 at 2.32 and 1 at 2.51 Å) and 2 V at 2.39 Å", "B3": "3 B (1 at 1.72 and 2 at 1.76 Å), 2 Ti at 2.30 Å and 4 V at 2.37 Å"}, "lowest_mixture_of_other_formulas": [{"formula": "Ti3B4", "space_group": "Immm", "share_of_atoms": 0.849, "formation_energy_eV_per_atom": -0.993, "structure_is_from": "the Materials Project"}, {"formula": "V3B2", "space_group": "P4/mbm", "share_of_atoms": 0.151, "formation_energy_eV_per_atom": -0.796, "structure_is_from": "the Materials Project"}], "energy_above_that_mixture_meV_per_atom": 78}, "structure": {"cell": {"a": 3.019, "b": 22.106, "c": 3.218}, "sites": [["Ti", "4i", 0, 0.3869, 0], ["Ti", "4j", 0, 0.1939, 0.5], ["V", "2a", 0, 0, 0], ["B", "4i", 0, 0.2719, 0], ["B", "4j", 0, 0.0802, 0.5], ["B", "4j", 0, 0.4611, 0.5]], "relaxed_in": "r²SCAN", "before_relaxation": {"source": "a calculated one from the Open Quantum Materials Database", "space_group": "Cmmm", "cell": {"a": 3.024, "b": 22.118, "c": 3.218}, "sites": [["Ti", "4i", 0, 0.3865, 0], ["Ti", "4j", 0, 0.1936, 0.5], ["V", "2a", 0, 0, 0], ["B", "4i", 0, 0.2719, 0], ["B", "4j", 0, 0.0802, 0.5], ["B", "4j", 0, 0.4609, 0.5]]}}, "notes_on_the_results": {"notes": ["No lower state came from starting with parallel or opposed spins. The first, coarse run had moments, which died in the relaxation."]}, "run_times": {"relaxation_and_ground_state": ["The learned potential PET-OMat, first guess at the structure, which DFT may not use (11 atoms): 8 s on 4 vCPUs (AMD EPYC).", "r²SCAN single point, 7 runs (11 atoms): from 10 s (432 k-points, light settings) to 23 s (960 k-points) on 4 vCPUs (AMD EPYC), summing to 1.9 min.", "r²SCAN single point, 4 runs (22 atoms, spin-polarised, light settings): from 12 s (216 k-points) to 18 s (240 k-points) on 16 vCPUs (AMD EPYC), summing to 57 s.", "r²SCAN relaxation, 2 runs (11 atoms, 480 k-points, spin-polarised, 6 steps): 13 s each on 16 vCPUs (AMD EPYC).", "r²SCAN single point with band energies (11 atoms, 540 k-points, bands at 457 k-points): 8 s on 16 vCPUs (AMD EPYC).", "Together these used 33 vCPU-minutes."]}}